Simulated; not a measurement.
{"formula": "CaAc2H8", "space_group": "Immm", "property": "orbital make-up of the electronic states", "method": {"name": "r²SCAN, with Löwdin's projections of the states", "program": "our DFT code", "known_error": "In our tests on 61 crystals, our DFT code and VASP agreed within 0.05 eV on a centre and 1 point on a share nine times in ten, but another choice of orbitals often changes a share by 10 to 60% of itself, and typically moves a centre by 0.1 eV, or by 0.3 for an early metal's d and 0.7 for a metal's p."}, "notes": ["Our DFT code projects the states on free atoms' orbitals, made orthogonal by Löwdin's method, and our own script averages over energy, so counts and shares are approximate.", "A shell's centre is the mean energy of the middle 80% of its filled states, over all its element's atoms, and its marks are the means around their 10% and 90% points. Its count includes its share of the bonds, so a formally empty shell has one too.", "Energies are from the valence-band top, and states are counted down to −12 eV, or −17 for Ac 6d. A shell may have gaps between its marks, so its centre is a mean and needn't be a level. Weight in a distant band can pull a mark far out, and the centre too.", "The shares of the highest filled and the lowest empty state are means over any states that are degenerate with them. Those within 0.3 eV can differ, since a flatter band nearby can outweigh that state.", "The rest of the states lies in shells that aren't named, such as most elements' outer s, or in no orbital, as between the atoms. Most metals' empty p shells aren't projected on, so their neighbours' counts and shares take in part of that weight.", "The empty d shell of Ca is projected on for the shares, and not for the counts.", "The d shells of Ca and Ac are wide enough to take in part of the neighbours' states, so their weight in the filled states can be too high.", "The f shell of Ac is empty in the free atom, so its count is mixed in from other states, and its weight in the filled states depends much on the projection.", "r²SCAN puts the empty f levels of Ac too low, so their share of the lowest empty states can be too high.", "The values leave out spin–orbit coupling.", "The remaining notes are on the crystal's structure and ground state.", "The gap in r²SCAN is typically 20 to 30% too narrow, by our tests."], "structure": {"cell": {"a": 4.177, "b": 5.468, "c": 12.39}, "sites": [["Ca", "2a", 0, 0, 0], ["Ac", "4i", 0, 0, 0.3251], ["H", "4h", 0, 0.2424, 0.5], ["H", "4j", 0.5, 0, 0.1954], ["H", "8l", 0, 0.2571, 0.1444]], "relaxed_in": "r²SCAN", "starting_structure": "a calculated one from the Alexandria database"}, "values": {"filled_shells": {"Ac 6d": {"electrons_per_atom": 2.0, "centre_eV": -2.6, "lower_mark_eV": -4.8, "upper_mark_eV": -1.4}, "Ac 5f": {"electrons_per_atom": 0.5, "centre_eV": -1.76, "lower_mark_eV": -2.9, "upper_mark_eV": -0.7}, "H 1s": {"electrons_per_atom": 1.2, "centre_eV": -2.33, "lower_mark_eV": -3.8, "upper_mark_eV": -1.1}}, "shares_within_0.3_eV_of_the_valence_band_top_percent": {"H 1s": 70, "Ac 5f": 16, "Ac 6d": 10, "Ca 3d": 2, "the rest": 2}, "shares_within_0.3_eV_of_the_conduction_band_bottom_percent": {"Ac 6d": 48, "Ca 3d": 28, "Ac 5f": 15, "H 1s": 5, "the rest": 4}, "shares_of_the_highest_filled_state_percent": {"H 1s": 74, "Ac 5f": 16, "Ac 6d": 9, "the rest": 1}, "shares_of_the_lowest_empty_state_percent": {"Ac 6d": 50, "Ca 3d": 27, "Ac 5f": 14, "H 1s": 5, "the rest": 4}}, "ground_state": {"method": "r²SCAN", "program": "our DFT code", "energy_above_hull_meV_per_atom": 6, "magnetic_order": "none"}, "run_times": {"this_property": ["Our DFT code, r²SCAN single point with density of states, 2 runs (11 atoms, 7×7×7 k-mesh, 14×14×14 k-mesh for the density of states): 14 to 16 s each on 16 vCPUs.", "Of these, the runs added for the analysis of the shells (methods run: r²SCAN) used 3.7 vCPU-minutes.", "Of these, the runs added for the analysis of the band edges (methods run: r²SCAN) used 4.3 vCPU-minutes.", "A calculation may also rest on runs that weren't added for it."]}}